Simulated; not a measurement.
{"formula": "Y2AuC", "space_group": "P6_3/mmc", "property": "optical response and colour of a metal", "method": {"name": "r²SCAN", "program": "dft", "known_error": "In our tests on 21 metals, its reflectance near 633 nm missed the measured one by 4 percentage points in the median, but by 19 to 28 in copper, TiN and AuAl₂, and in an earlier test by 38 in VN."}, "notes": ["The spectrum is that of independent particles, without local fields or spin–orbit coupling. The free electrons' damping isn't calculated, but taken as 0.1 eV. The transitions between bands are smeared by 0.1 eV, and their lifetimes, which would smooth peaks and dips, are left out.", "A reflectance is a flat surface's at normal incidence, and the colour is that of its mirror reflection in daylight. They and ε are means over polarisations. The film is free-standing and has that mean ε, and the sunlight is AM1.5G. The sphere is far smaller than the wavelength, and a value for a range is a mean over photon energy.", "r²SCAN puts the filled d bands of Au too high, so any transitions from them begin too low, in a true metal by some tenths of an eV.", "The lowest plasmon is taken as the first energy at which ε₁ rises through zero with an ε₂ under 2, or under 5 if that zero is sharp. The strongest peak of energy loss can lie far higher."], "values": {"unscreened_plasma_energy_of_free_electrons_eV": 2.71, "least_unscreened_plasma_energy_over_polarisations_eV": 2.19, "polarisation_of_plasmon_and_onset": "across c", "lowest_plasmon_eV": 1.13, "interband_onset_eV": null, "width_of_clear_window_above_plasmon_eV": 0.0, "reflectance_percent": {"450 nm": 58, "550 nm": 47, "633 nm": 45, "650 nm": 45}, "permittivity_at_633_nm": {"ε1": 12, "ε2": 15}, "interband_ε2": {"0.5 eV": 39, "0.75 eV": 29, "1 eV": 7.8, "1.25 eV": 3.3, "1.5 eV": 6.9, "2 eV": 16, "3 eV": 13, "5 eV": 3.7}, "colour_CIELAB": {"L*": 75, "a*": 0, "b*": -9, "C*": 9}, "sunlight_absorbed_by_an_opaque_piece_percent": 53, "daylight_through_a_10_nm_film_percent": 23, "width_of_hyperbolic_range_eV": 0.0, "absorption_of_a_small_sphere_in_water_um2_per_um3": {"400 to 700 nm": 13, "700 to 1350 nm": 6.9}, "mean_interband_ε2_from_800_to_2500_nm": 15}, "structure": {"cell": {"a": 3.704, "c": 13.837}, "sites": [["Y", "4f", "1/3", "2/3", 0.596], ["Au", "2c", "1/3", "2/3", 0.25], ["C", "2a", 0, 0, 0]], "relaxed_in": "r²SCAN", "starting_structure": "a calculated one from the Open Quantum Materials Database"}, "ground_state": {"method": "r²SCAN", "program": "dft", "energy_above_hull_meV_per_atom": 82, "magnetic_order": "none"}, "notes_on_the_results": {"notes": ["The free electrons' plasma energy is 2.71 eV (2.9 across c and 2.2 along c). The plasmon is given for light polarised across c, where the crystal conducts best. With the transitions between bands, the lowest plasmon lies at 1.13 eV, where that polarisation's ε₁ rises through zero and ε₂, with the free electrons' part, is 4.6. With such a loss a zero counts only if its width is under a fifth of its energy, and this one's width is 0.16 eV, which depends on the assumed damping. By axis, the lowest plasmons are: 1.13 eV across c and 1.15 eV along c.", "Up to 8 eV, the mean ε₂ of the transitions between bands has local peaks of 24 at 2.5 eV and 6.0 at 6.3 eV. For light polarised across c, the ε₂ of the transitions between bands is already over 1 at 0.3 eV, the lowest energy that is looked at, so no onset is given. It is over 1 at the plasmon, so no clear window, in which it would stay under 1, opens there.", "At 633 nm, depending on the polarisation, it reflects 44% across c and 49% along c, a contrast of 5 points.", "Between 0.5 and 5 eV, a small sphere of it in water absorbs with its most prominent peak at 4.76 eV, where its cross-section for each volume is 78 μm² per μm³ and ε is −1.6 + 4.4i for the polarisation that absorbs most. The sphere's plasmon needs ε₁ near −3.5 and a small ε₂.", "From 4.13 eV to 5.11 eV, ε₁ is negative for one polarisation and positive for another, and that is the widest of several such stretches. But to count as hyperbolic it has to be larger in size than ε₂ in both, and no such range is 0.05 eV wide. Within that stretch it comes nearest at 4.68 eV, where ε is −1.9 + 4.9i across c and 1.9 + 3.5i along c."]}, "run_times": {"this_property": ["r²SCAN single point with independent-particle optics (8 atoms, 576 k-points, 115 bands, k·p interpolation between the k-points): 1.8 min on 4 vCPUs (Intel Xeon)."]}}